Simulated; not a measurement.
{"material": "amorphous SiO₂/largely crystalline HfO₂ with an oxide layer of Be", "family": "dipole layers between amorphous silica and largely crystalline hafnia", "design": {"dopant": "Be", "codopant": null, "share": 50}, "added_cations_1e14_per_cm2": {"Be": 7.26}, "method": "Learned potentials made this structure. NEP89 quenched the two films, and PET-MAD relaxed them, and then, with every mass set to 25 u, melted the middle of the stack at 5000 K, held it at 3200 K for 4.5 ps, cooled it to 1400 K in 9 ps and then to 100 K, and relaxed it. r²SCAN at 500 eV (PAW, Γ point, dipole correction) then relaxed it for up to 12 steps, towards 0.12 eV/Å. Atoms tagged 0 stayed where the potentials put them, and those tagged 2 moved as one body. The undoped stacks' and crystalline oxides' values were calculated beforehand in the DFT code, with the same PAW files. A threshold shift is the vacuum step of a blank, which is the same stack with a layer of HfO₂, less this stack's.", "check_against_measurements": "This method missed its check: for six elements, differences between mean shifts were 0.32 V off, where 0.25 was allowed and predicting no change gives 0.44. That supports a large change's direction, and not its size. The other quantities are unchecked. No measured shift was compared for Be.", "limits": "There is no silicon channel, gate metal or fixed charge, and the layer was put at the interface by hand. The potentials have no explicit long-range electrostatics. PET-MAD's energies favour large dipoles more than r²SCAN's do, so it probably exaggerates differences between layers. The slab's free faces can set its gap. The melt's height is fixed by an assumed volume for each oxide, which the added thickness mostly repeats.", "note": "This is one small glass. Its step scatters from glass to glass by 0.6 to 1.2 V, depending on the layer, so only the mean of many is a prediction. A state's shares are as the DFT code divides it among the atoms, and another division would give other shares.", "zero_of_the_shifts": "The blank only adds HfO₂ to HfO₂, which should shift nothing, yet its vacuum step lies 0.26 ± 0.05 V from that of the stack with no layer, for an unknown cause. So the zero of these shifts is unsure by about that much, and those from the blank were mostly more negative than the measured ones.", "threshold_shift_of_all_cells_V": {"mean": 0.151, "standard_error": 0.078, "cells": 127, "mean_from_the_stack_with_no_layer": 0.411}, "r2SCAN": {"vacuum_step_hafnia_less_silica_eV": -2.975, "slab_gap_eV": 3.238, "highest_filled_state_shares": {"Si": 0.04, "O": 0.94, "Hf": 0.0, "Be": 0.02}, "lowest_empty_state_shares": {"Si": 0.0, "O": 0.39, "Hf": 0.6, "Be": 0.0}, "threshold_shift_V": 1.196, "largest_force_left_eV_per_angstrom": 0.119, "dopants": {"Be": {"effective_coordination_number": 2.99, "oxygen_bond_angstrom": 1.563, "share_of_its_oxygens_on_Si": 0.6, "share_of_its_oxygens_on_Hf": 0.45}}, "Si_O_Si_bridges": 38, "oxygens_on_one_Si": 20, "O_O_bonds": 0}, "structure_from_the_learned_potentials": {"cell_angstrom": [10.5, 10.5, 28.0], "elements": "Si O O Si O O O O O O O O O O Si O O O O Si O Si O Si O O O Si O O Si O Si Si O O O O O Si O O Si Si Si Si Si O O O O O O Si Si O O O Si Si Si Si O O O O O O Si Si O O O O O Hf O O Hf Hf O O O Hf Hf O Hf O Hf O O Hf O O O O O O O O O O Hf Hf O Hf O Hf Hf Hf O O Hf O O O O O O O O Hf O O O O O O Hf O O Hf O Hf Hf O Hf O Hf Hf Hf O O O Be O Be Be Be O O Be O O Be Be Be O O O", "tags": "0110000011001011011111110101001001100110111010111110011011000011000001101222211212122212221112222212212111211111211122111211212112221111222121221111111111111111", "positions_angstrom": [[5.218, 5.362, 8.237], [4.357, 2.181, 12.443], [9.418, 6.124, 10.354], [4.324, 3.213, 6.348], [1.137, 1.319, 6.164], [6.629, 0.207, 6.366], [0.399, 10.289, 8.318], [4.559, 6.758, 7.678], [5.32, 0.664, 14.446], [4.544, 8.529, 14.706], [2.836, 3.386, 5.706], [2.194, 7.564, 6.894], [8.974, 8.653, 9.928], [7.838, 1.337, 8.484], [1.354, 2.883, 9.606], [7.191, 6.916, 11.259], [4.456, 1.588, 6.477], [0.847, 9.33, 10.469], [9.162, 8.029, 12.46], [0.027, 1.458, 15.741], [5.33, 5.706, 9.839], [4.613, 9.649, 9.664], [4.442, 0.135, 10.891], [8.945, 3.569, 14.287], [0.028, 6.51, 5.746], [8.907, 2.87, 12.837], [10.154, 7.907, 7.899], [8.678, 7.442, 10.997], [5.563, 3.87, 5.472], [4.366, 4.037, 7.771], [5.106, 4.894, 15.056], [4.326, 9.26, 6.526], [7.028, 4.199, 6.174], [9.447, 4.814, 9.38], [0.348, 4.119, 9.804], [3.38, 8.829, 8.89], [7.637, 2.713, 6.382], [5.542, 8.384, 10.076], [2.123, 0.776, 12.031], [1.472, 2.885, 6.443], [4.77, 6.988, 12.264], [10.129, 0.336, 12.289], [8.781, 1.309, 12.348], [0.607, 7.782, 6.576], [5.644, 9.716, 14.98], [0.201, 0.11, 6.697], [0.852, 0.314, 11.157], [8.276, 1.367, 10.87], [9.267, 3.921, 17.414], [1.412, 1.702, 16.569], [10.474, 0.003, 15.016], [1.792, 2.91, 8.034], [9.182, 0.542, 6.385], [5.613, 6.977, 10.891], [7.506, 2.275, 9.772], [9.522, 5.233, 7.795], [6.004, 2.377, 10.262], [2.616, 2.989, 10.632], [10.381, 8.952, 9.131], [7.81, 1.194, 6.882], [5.103, 0.162, 6.918], [3.623, 8.076, 7.465], [8.239, 3.744, 9.606], [0.577, 1.538, 10.115], [5.194, 0.178, 8.526], [0.514, 9.245, 5.862], [6.644, 5.122, 7.469], [0.252, 3.848, 5.97], [9.777, 5.136, 6.208], [2.75, 2.294, 12.118], [9.099, 5.214, 14.304], [8.309, 4.967, 5.486], [5.6, 2.084, 17.039], [5.525, 8.295, 20.703], [5.526, 5.576, 20.519], [2.028, 6.831, 22.1], [2.027, 5.577, 20.519], [0.17, 6.839, 18.05], [8.946, 5.706, 18.339], [5.523, 1.575, 22.092], [5.507, 9.791, 16.703], [3.773, 0.282, 22.457], [3.659, 6.931, 18.6], [7.274, 9.413, 20.989], [0.275, 4.168, 21.006], [2.022, 3.05, 20.71], [9.079, 9.329, 13.946], [7.272, 2.723, 22.526], [9.022, 1.575, 22.095], [9.025, 3.054, 20.714], [2.438, 4.597, 16.646], [3.854, 3.183, 17.076], [3.568, 1.64, 18.361], [7.274, 7.977, 22.522], [2.018, 0.327, 20.505], [9.029, 5.582, 20.525], [9.022, 0.328, 20.506], [2.027, 8.297, 20.702], [8.177, 6.435, 16.483], [0.272, 2.722, 22.528], [5.523, 0.324, 20.505], [4.558, 3.337, 14.872], [3.775, 4.165, 20.999], [1.825, 0.587, 18.353], [0.496, 4.413, 18.936], [5.514, 5.854, 18.447], [3.776, 7.979, 22.521], [2.02, 5.734, 18.292], [7.464, 2.958, 17.191], [7.245, 8.247, 17.138], [7.316, 6.943, 18.758], [3.831, 4.356, 18.808], [5.526, 6.829, 22.101], [1.166, 5.393, 14.535], [10.235, 7.716, 14.973], [3.908, 9.623, 18.784], [7.272, 0.281, 22.462], [3.778, 5.534, 22.474], [7.686, 3.245, 15.208], [7.17, 9.611, 18.768], [2.084, 9.616, 16.901], [3.776, 9.414, 20.985], [5.351, 4.675, 16.727], [2.022, 3.12, 13.262], [7.276, 5.534, 22.479], [10.402, 2.919, 14.866], [9.026, 8.3, 20.711], [0.318, 9.641, 18.8], [9.044, 0.294, 18.405], [5.525, 3.05, 20.707], [0.283, 5.535, 22.482], [2.022, 1.575, 22.093], [7.13, 4.39, 18.736], [3.775, 8.371, 17.112], [5.503, 0.561, 18.399], [5.49, 7.257, 16.961], [0.277, 9.416, 20.987], [0.27, 0.281, 22.462], [9.028, 6.832, 22.107], [0.447, 8.408, 16.748], [7.274, 4.168, 21.004], [3.891, 5.948, 14.707], [3.773, 2.723, 22.522], [0.28, 7.978, 22.521], [10.38, 3.18, 18.247], [9.064, 9.191, 17.034], [5.042, 1.526, 11.077], [4.842, 2.026, 13.939], [2.413, 5.792, 15.441], [7.42, 1.559, 18.634], [7.187, 9.011, 14.986], [1.197, 3.886, 14.191], [6.434, 5.553, 14.489], [0.116, 1.728, 18.755], [7.805, 5.77, 15.103], [10.371, 6.195, 14.522], [4.481, 7.21, 13.737], [9.124, 1.445, 16.653], [2.19, 7.101, 16.491], [7.974, 0.416, 13.407]]}, "structure_after_r2SCAN": {"cell_angstrom": [10.5, 10.5, 28.0], "elements": "Si O O Si O O O O O O O O O O Si O O O O Si O Si O Si O O O Si O O Si O Si Si O O O O O Si O O Si Si Si Si Si O O O O O O Si Si O O O Si Si Si Si O O O O O O Si Si O O O O O Hf O O Hf Hf O O O Hf Hf O Hf O Hf O O Hf O O O O O O O O O O Hf Hf O Hf O Hf Hf Hf O O Hf O O O O O O O O Hf O O O O O O Hf O O Hf O Hf Hf O Hf O Hf Hf Hf O O O Be O Be Be Be O O Be O O Be Be Be O O O", "tags": "0110000011001011011111110101001001100110111010111110011011000011000001101222211212122212221112222212212111211111211122111211212112221111222121221111111111111111", "positions_angstrom": [[5.218, 5.362, 8.237], [4.499, 2.06, 12.31], [9.453, 6.102, 10.315], [4.324, 3.213, 6.348], [1.137, 1.319, 6.164], [6.629, 0.207, 6.366], [0.399, 10.289, 8.318], [4.559, 6.758, 7.678], [5.494, 0.439, 14.225], [4.71, 8.337, 14.626], [2.836, 3.386, 5.706], [2.194, 7.564, 6.894], [8.986, 8.669, 9.94], [7.838, 1.337, 8.484], [1.386, 2.865, 9.6], [7.238, 6.923, 11.251], [4.456, 1.588, 6.477], [0.93, 9.253, 10.404], [9.292, 7.928, 12.408], [0.343, 1.317, 15.518], [5.378, 5.656, 9.829], [4.668, 9.588, 9.622], [4.575, 0.018, 10.897], [9.219, 3.45, 14.082], [0.028, 6.51, 5.746], [9.199, 2.754, 12.646], [10.154, 7.907, 7.899], [8.727, 7.408, 10.956], [5.563, 3.87, 5.472], [4.366, 4.037, 7.771], [5.372, 4.695, 14.829], [4.326, 9.26, 6.526], [7.028, 4.199, 6.174], [9.491, 4.78, 9.366], [0.397, 4.11, 9.821], [3.38, 8.829, 8.89], [7.637, 2.713, 6.382], [5.622, 8.316, 9.933], [2.225, 0.679, 11.945], [1.472, 2.885, 6.443], [4.808, 6.974, 12.154], [10.201, 0.186, 12.165], [8.887, 1.19, 12.28], [0.607, 7.782, 6.576], [5.859, 9.513, 14.783], [0.201, 0.11, 6.697], [0.95, 0.24, 11.073], [8.153, 1.244, 10.902], [9.576, 3.672, 17.21], [1.717, 1.573, 16.378], [10.838, -0.118, 14.791], [1.792, 2.91, 8.034], [9.182, 0.542, 6.385], [5.68, 6.951, 10.81], [7.524, 2.251, 9.772], [9.522, 5.233, 7.795], [6.004, 2.396, 10.175], [2.674, 2.932, 10.599], [10.381, 8.952, 9.131], [7.81, 1.194, 6.882], [5.103, 0.162, 6.918], [3.623, 8.076, 7.465], [8.314, 3.689, 9.649], [0.611, 1.514, 10.114], [5.194, 0.178, 8.526], [0.514, 9.245, 5.862], [6.644, 5.122, 7.469], [0.252, 3.848, 5.97], [9.777, 5.136, 6.208], [2.892, 2.18, 12.036], [9.36, 5.085, 14.054], [8.309, 4.967, 5.486], [5.899, 1.879, 16.832], [5.847, 7.972, 20.434], [5.849, 5.254, 20.249], [2.351, 6.508, 21.831], [2.35, 5.254, 20.249], [0.459, 6.57, 17.832], [9.233, 5.459, 18.081], [5.845, 1.252, 21.823], [5.787, 9.597, 16.492], [4.096, -0.04, 22.187], [3.965, 6.652, 18.354], [7.596, 9.09, 20.72], [0.598, 3.845, 20.737], [2.345, 2.728, 20.441], [9.321, 9.235, 13.856], [7.594, 2.4, 22.257], [9.344, 1.253, 21.825], [9.347, 2.731, 20.444], [2.725, 4.367, 16.386], [4.124, 2.921, 16.812], [3.874, 1.364, 18.114], [7.596, 7.654, 22.253], [2.341, 0.004, 20.236], [9.351, 5.259, 20.255], [9.344, 0.006, 20.236], [2.349, 7.975, 20.433], [8.463, 6.208, 16.238], [0.595, 2.399, 22.258], [5.846, 0.002, 20.235], [4.844, 3.127, 14.673], [4.097, 3.842, 20.73], [2.133, 0.338, 18.107], [0.874, 4.086, 18.675], [5.808, 5.607, 18.197], [4.099, 7.656, 22.252], [2.324, 5.46, 18.049], [7.78, 2.694, 16.958], [7.544, 8.006, 16.891], [7.625, 6.682, 18.521], [4.129, 4.066, 18.555], [5.848, 6.506, 21.832], [1.402, 5.261, 14.365], [10.524, 7.566, 14.779], [4.215, 9.348, 18.549], [7.594, -0.042, 22.192], [4.101, 5.211, 22.204], [7.965, 3.123, 15.007], [7.498, 9.324, 18.523], [2.388, 9.403, 16.657], [4.098, 9.091, 20.716], [5.598, 4.471, 16.489], [2.286, 2.945, 13.28], [7.598, 5.211, 22.21], [10.651, 2.806, 14.72], [9.348, 7.977, 20.442], [0.609, 9.35, 18.521], [9.336, 0.038, 18.136], [5.848, 2.727, 20.438], [0.605, 5.212, 22.213], [2.344, 1.252, 21.824], [7.429, 4.119, 18.476], [4.067, 8.126, 16.862], [5.791, 0.327, 18.157], [5.794, 7.043, 16.743], [0.599, 9.093, 20.718], [0.593, -0.042, 22.193], [9.35, 6.51, 21.838], [0.758, 8.168, 16.545], [7.597, 3.845, 20.735], [4.139, 5.74, 14.521], [4.095, 2.4, 22.253], [0.602, 7.656, 22.251], [10.713, 2.896, 17.971], [9.344, 9.004, 16.697], [5.144, 1.431, 10.96], [5.037, 1.819, 13.742], [2.673, 5.588, 15.232], [7.719, 1.275, 18.394], [7.375, 8.782, 14.759], [1.425, 3.749, 14.122], [6.678, 5.378, 14.252], [0.408, 1.442, 18.527], [8.057, 5.605, 14.838], [10.626, 6.076, 14.277], [4.609, 7.054, 13.624], [9.429, 1.247, 16.421], [2.466, 6.878, 16.28], [8.215, 0.387, 13.497]]}, "run_times": ["melt and quench of 2 cells with the learned potential PET-MAD, 64 runs (160 atoms): 2,552 to 5,423 s each on 4 vCPUs (AMD EPYC, Intel Xeon).", "r²SCAN relaxation, 127 runs (160 atoms): 100 to 763 s each on 16 vCPUs (AMD EPYC, Intel Xeon).", "HSE06 single point, 4 runs (160 atoms): 381 to 795 s each on 16 vCPUs (AMD EPYC, Intel Xeon)."]}